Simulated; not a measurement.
{"fragment": "Ni(dmap)", "formula": "NiC5H12NO", "abbreviations": {"dmap": "1-dimethylamino-2-propoxide, C5H12NO"}, "face": "δ-Ni₂Si(100)", "about": "Part of a network of reactions for the thermal atomic layer deposition of Ni2Si on itself. The slab was cut from the crystal at rev-vdW-DF2's lattice (a = 5.016, b = 3.715, c = 7.040 Å), and is 6.9 Å thick, with its lowest 44% of atoms held and Ni outermost. In rev-vdW-DF2 it had the lowest surface energy, by only 1 to 3%, of 57 endings of 9 low-index faces that aren't polar, each in its smallest cell, at chemical potentials midway between those of the film's equilibria with its two neighbouring solids. In rev-vdW-DF2's tests of this slab with Cl, CO and an adatom, a finer k-mesh than the energies' moved an energy of adsorption by up to 0.007 eV (0.5%), a wider cell (where the site was the same) by 0.009 eV (0.7%), and more held layers by 0.07 eV (5.0%), where the percentages are of those energies' mean size. The film is taken to be this form of the crystal, though it may grow in another, or be amorphous.", "method": "Plane-wave PAW DFT. rev-vdW-DF2 made the structures and vibrations, from starts that learned potentials proposed, and r²SCAN+rVV10, optB88-vdW and RPBE are single points on those structures. optB88-vdW is close kin to rev-vdW-DF2, so their agreement shows little, and RPBE has no dispersion, so it binds large fragments too weakly. A star marks what is adsorbed. Each fragment is alone in its cell on a clean face, where a film that grows is crowded and rough. Energies are electronic, with no zero-point energy unless they say so. The slab is Ni48Si24, with its lowest 32 atoms held, in a cell of 1.05 nm² by 25 Å, with a dipole correction. Its k-mesh is 2×2 shifted for structures and 3×3 for energies, which are extrapolated from a Gaussian smearing of 0.2 eV. Each energy had a search for lower electronic states. rev-vdW-DF2's also tested for a magnet, and the other methods have spin only where it found one. Free molecules and solids were relaxed in rev-vdW-DF2 too, in cells and meshes of their own, and each method has one cutoff for them and the slab. Atoms count as bonded within 1.22 times the sum of their covalent radii plus 0.1 Å, and hollows of different stacking aren't told apart. Wavenumbers are with the slab held still, so by the reduced mass the stretch of a bond to one of its atoms is too low, by up to about half where that atom is much the lighter.", "search": "The learned potential PET-MAD relaxed 112 starts, which were made by docking it at random sites. It then tried 96 changes to the lowest. Another learned potential relaxed 144 more starts. DFT relaxed 5 of the proposed structures.", "known_errors": ["Against 9 binding energies of H, O and small molecules on Ru, Rh and Ir, derived from measurements, the mean absolute error was 0.33 eV (29% of the mean size) in rev-vdW-DF2, 0.49 (43%) in r²SCAN+rVV10, 0.33 (29%) in optB88-vdW and 0.29 (25%) in RPBE. In rev-vdW-DF2, all of them were too strong. RPBE's error is mostly that of NH₃ and two alkanes, which it binds too weakly or not at all. In rev-vdW-DF2, 7 differences between them of over 0.2 eV (0.61 on average) were 25% off, and 100% had the right sign. So rev-vdW-DF2 missed our pass mark (0.2 eV and 25%, with differences under 50% off and 85% right in sign). Trends between faces are barely tested. No measured case had a halogen, a precursor or a large ligand, or was on Mo or a compound.", "In all 26 whole reactions that were checked against tabulated enthalpies (of metal halides, carbonyls and RuO₄), all four methods put the way from the gaseous precursor to the film too far uphill, by a mean 1.6 to 1.9 eV a molecule (47% to 57% of the mean size). Their spread doesn't show this error, and how it's shared among the steps is unknown.", "A random 75 early fragments were searched again, about three times as hard and from another seed. In rev-vdW-DF2 that found a state over 0.1 eV lower (3% of a mean formation energy) in 6 of them, by at most 0.8 eV. The larger ones among them had had about 50 to 65 starts on PET-MAD, where later ones have 112."], "formation_energy_eV": {"reaction": "Ni(solid) + 5 CH4(g) + H2O(g) + NH3(g) → Ni(dmap)* + 6.5 H2(g)", "rev-vdW-DF2": 2.76, "r²SCAN+rVV10": 3.21, "optB88-vdW": 2.53, "RPBE": 5.1, "range": "2.57 eV, 76% of their mean size (0.68 eV without RPBE)", "signs": "agree"}, "in_rev-vdW-DF2": {"bonded": "Ni to 3 Ni and 3 Si; O to 1 Ni and 1 Si", "bonds_to_the_slab_Å": {"Ni1–Si(s)": [2.34, 2.36, 2.5], "Ni1–Ni(s)": [2.41, 2.5, 2.52], "O8–Si(s)": [1.77], "O8–Ni(s)": [2.12]}, "own_bonds_Å": {"C2–C6": 1.52, "C6–O8": 1.45, "C6–C9": 1.53, "Ni1–N12": 2.05, "C9–N12": 1.49, "N12–C13": 1.49, "N12–C17": 1.49}, "bader_charge_e": -0.64, "bader_charges_e": {"Ni1": 0.03, "C2": 0.03, "C6": 0.47, "O8": -1.26, "C9": 0.29, "N12": -0.92, "C13": 0.29, "C17": 0.29}, "work_function_eV": {"clean": 4.95, "with_it": 3.66}, "d_band_centre_of_the_bonded_atoms_when_clean_eV": -1.57, "largest_move_of_a_slab_atom_Å": 0.71, "wavenumbers_cm-1": "53 58 71 128 143 164 175 189 228 237 253 269 289 307 333 354 421 466 470 537 581 828 846 906 911 975 993 1041 1081 1088 1112 1144 1165 1214 1262 1288 1310 1352 1361 1386 1408 1423 1425 1430 1434 1442 1444 1449 2875 2882 2882 2891 2939 2985 2990 2992 3012 3016 3036 3038", "poses_and_their_eV_above_it_on_the_structures_mesh": [["Ni to 3 Ni and 3 Si; O to 1 Ni and 1 Si", 0.0], ["Ni to 4 Ni and 3 Si; O to 1 Ni and 1 Si", 0.09], ["Ni to 4 Ni and 3 Si; O to 1 Ni and 1 Si", 0.16], ["Ni to 3 Ni and 3 Si; O to 1 Ni and 1 Si", 0.23]], "structure_Å": "Ni1 0.00 0.00 0.43; C2 -3.42 -0.79 3.66; H3 -3.31 -1.74 4.19; H4 -4.42 -0.76 3.19; H5 -3.35 0.04 4.38; C6 -2.35 -0.65 2.58; H7 -2.46 0.32 2.06; O8 -2.58 -1.71 1.62; C9 -0.93 -0.78 3.14; H10 -0.61 -1.83 3.03; H11 -0.93 -0.54 4.22; N12 0.08 0.09 2.48; C13 -0.10 1.49 2.93; H14 0.01 1.54 4.04; H15 0.66 2.12 2.46; H16 -1.09 1.85 2.64; C17 1.42 -0.37 2.93; H18 1.60 -1.39 2.58; H19 1.49 -0.33 4.03; H20 2.19 0.29 2.50; Ni(s) -0.06 -0.11 -1.98; Si(s) -1.71 -1.79 0.07; Si(s) 2.07 -0.56 -0.58; Si(s) -0.64 2.01 -0.58; Ni(s) 0.42 -2.20 -0.69; Ni(s) -2.19 0.29 -0.79; Ni(s) -4.04 -1.39 0.11"}, "run_times": ["a search for a fragment's poses with the learned potential PET-MAD (92 atoms): 797 s on 16 vCPUs (AMD EPYC).", "relaxations with a learned potential, and not DFT (92 atoms): 13 s on one shared H100.", "rev-vdW-DF2 relaxation of a slab, 6 runs (72 to 92 atoms): 23 to 1,075 s each on 16 vCPUs (AMD EPYC, Intel Xeon).", "rev-vdW-DF2 single point on a slab, with a search for lower electronic states, 4 runs (72 to 92 atoms): 17 to 941 s each on 16 vCPUs (AMD EPYC, Intel Xeon).", "r²SCAN+rVV10 single point on a slab, with a search for lower electronic states, 2 runs (72 to 92 atoms): 100 to 140 s each on 16 vCPUs (AMD EPYC).", "optB88-vdW single point on a slab, with a search for lower electronic states, 2 runs (72 to 92 atoms): 37 to 52 s each on 16 vCPUs (AMD EPYC).", "RPBE single point on a slab, with a search for lower electronic states, 2 runs (72 to 92 atoms): 30 to 43 s each on 16 vCPUs (AMD EPYC).", "rev-vdW-DF2 force constants of an adsorbate by finite differences in the DFT code, 4 runs (92 atoms): 408 to 1,086 s each on 16 vCPUs (AMD EPYC, Intel Xeon)."]}